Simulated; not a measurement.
{"formula": "Ta3AlC2", "space_group": "P6_3/mmc", "property": "Seebeck coefficient against doping and temperature", "of": {"carriers": "electrons"}, "method": {"name": "Boltzmann equation at a constant relaxation time, on r²SCAN's bands with spin–orbit coupling", "program": "The DFT code and BoltzTraP2 26.3.1", "known_error": "In our tests on six undoped semimetals at 300 K, it had the wrong sign in four, and missed the measured coefficients by 9 to 177 μV/K. Our only test on a doped crystal whose bands overlap by over 0.1 eV in r²SCAN was Cu₃SbSe₄, which is really a semiconductor, and there it missed measured coefficients by up to 340 μV/K. Our checks add no k-points between the lines that a note describes, so a value can occasionally be off by several times what they show, above all where many bands cross near an edge, as in a supercell."}, "notes": ["Each mass is that of one parabolic band with as many electrons and the same conductivity or Seebeck coefficient. Those are of the electrons alone, and count the undoped crystal's own among them.", "The values without an axis are for grains of all orientations side by side.", "While one sign of carrier conducts, the coefficient depends on how the relaxation time changes with energy, and not on its length. The second set of values has scattering in proportion to the density of states, which in doped crystals missed measurements by more, nearly always falling short, and sometimes had the wrong sign. Among undoped semimetals it had the measured sign in CoSi, NbP, NbAs and TaAs, but on r²SCAN's bands not in Fe₂VAl.", "Doping only moves the Fermi level in the static crystal's bands, which is crude at 10²¹ per cm³. Phonon drag and polarons are left out, and whether the crystal can be so doped or so heated isn't calculated."], "caution": "Some of these results are doubtful; see the notes after them.", "values": {"net_doping_per_cm3": [1e+18, 1e+19, 1e+20, 1e+21], "seebeck_coefficient_microvolt_per_K": {"300 K": [-14, -15, -28, -41], "600 K": [-15, -16, -30, -66], "900 K": [-14, -15, -25, -72]}, "seebeck_coefficient_with_scattering_by_density_of_states_microvolt_per_K": {"300 K": [-5, -5, -6, -4], "600 K": [-3, -3, -4, -7], "900 K": [-8, -8, -8, -9]}, "seebeck_coefficient_by_axis_microvolt_per_K": {"a": {"300 K": [-21, -22, -34, -40], "600 K": [-21, -23, -36, -67], "900 K": [-17, -18, -28, -75]}, "c": {"300 K": [3, 2, -12, -45], "600 K": [0, -1, -15, -64], "900 K": [-7, -8, -16, -62]}}, "conductivity_over_relaxation_time_1e18_per_ohm_m_s": {"300 K": [33, 33, 35, 79], "600 K": [42, 42, 43, 77], "900 K": [54, 54, 55, 77]}, "conductivity_over_relaxation_time_by_axis_1e18_per_ohm_m_s": {"a": {"300 K": [35, 35, 38, 88], "600 K": [45, 45, 47, 85], "900 K": [59, 59, 60, 86]}, "c": {"300 K": [28, 28, 29, 62], "600 K": [36, 36, 36, 59], "900 K": [45, 45, 45, 59]}}, "undoped_seebeck_coefficient_microvolt_per_K": {"300 K": -14, "600 K": -15, "900 K": -14}, "undoped_seebeck_coefficient_with_scattering_by_density_of_states_microvolt_per_K": {"300 K": -5, "600 K": -3, "900 K": -8}, "undoped_seebeck_coefficient_by_axis_microvolt_per_K": {"a": {"300 K": -21, "600 K": -21, "900 K": -17}, "c": {"300 K": 3, "600 K": 0, "900 K": -7}}, "undoped_conductivity_over_relaxation_time_1e18_per_ohm_m_s": {"300 K": 33, "600 K": 42, "900 K": 54}, "undoped_conductivity_over_relaxation_time_by_axis_1e18_per_ohm_m_s": {"a": {"300 K": 35, "600 K": 45, "900 K": 59}, "c": {"300 K": 28, "600 K": 36, "900 K": 45}}, "undoped_carriers_of_each_sign_per_cm3": {"300 K": 1.3e+20, "600 K": 2.1e+20, "900 K": 3.7e+20}, "fermi_level_above_the_conduction_band_bottom_eV": {"300 K": [0.11, 0.11, 0.14, 0.28], "600 K": [0.11, 0.11, 0.13, 0.26], "900 K": [0.11, 0.11, 0.13, 0.24]}, "conductivity_mass_in_electron_masses": {"300 K": [0.21, 0.21, 0.22, 0.36], "600 K": [0.27, 0.27, 0.28, 0.39], "900 K": [0.35, 0.35, 0.36, 0.44]}, "seebeck_mass_in_electron_masses": {"300 K": [0.96, 0.96, 1.0, 1.4], "600 K": [1.1, 1.1, 1.2, 1.4], "900 K": [1.3, 1.3, 1.3, 1.4]}, "highest_power_factor_over_relaxation_time_1e10_W_per_m_K2_s": {"300 K": 13, "600 K": 34, "900 K": 40}, "doping_at_that_power_factor_per_cm3": {"300 K": 9e+20, "600 K": 1e+21, "900 K": 1e+21}, "seebeck_coefficient_at_that_power_factor_microvolt_per_K": {"300 K": -43, "600 K": -66, "900 K": -72}, "overlap_of_these_bands_eV": 0.25}, "structure": {"cell": {"a": 3.087, "c": 19.203}, "sites": [["Ta", "2a", 0, 0, 0], ["Ta", "4f", "1/3", "2/3", 0.1342], ["Al", "2b", 0, 0, 0.25], ["C", "4f", "1/3", "2/3", 0.5682]], "relaxed_in": "r²SCAN", "starting_structure": "a measured one from the Crystallography Open Database"}, "ground_state": {"method": "r²SCAN", "program": "dft", "energy_above_hull_meV_per_atom": 0, "magnetic_order": "none"}, "notes_on_the_results": {"notes": ["The undoped crystal's own electrons and holes change the coefficient by 10 μV/K or more up to 10²⁰ per cm³ at 300 K, up to 10²¹ at 600 K and up to 10²¹ at 900 K, and the second set's often at heavier doping and lower temperature too. Those values hang on the overlap, and on giving electrons and holes the same relaxation time. r²SCAN can close a real gap. HSE06 gives these bands no gap.", "The bands have an overlap of 0.25 eV, against an overlap of 0.41 eV without spin–orbit coupling. A narrow gap or an overlap can change much with the method, and these results with it.", "The sums count the calculated bands' states within 1.2 eV of the band edges, with BoltzTraP2's limit on the Fermi function's argument (fd._FD_XMAX) set to 60. For the second set, our script finds the mean squared velocity at each energy in bins of 0.005 meV, on up to eight randomly shifted k-meshes.", "BoltzTraP2 interpolated the bands from 1,397 k-points that symmetry leaves distinct, and misses further points near the edges by about 2 meV. The crystal's lattice planes lie up to 19.2 Å apart, so each k-point near a band edge was put on a line of 16 across the zone, at right angles to those planes. As a check, the sums were repeated with lines of half as many, and with a Fourier series that is smoother from one line to the next, and on a coarser mesh of the interpolated bands, each time with other random shifts. That changes the given tables of Seebeck coefficients and conductivities by 1% or less, with a coefficient's size taken as at least 86 μV/K and at most 500.", "If the real crystal has a gap, even HSE06 may leave it too narrow or closed, since the structure was relaxed without one, which can move the bonds that set it.", "The undoped values hang on the overlap, and the coefficient above all on the assumption that electrons and holes have the same relaxation time.", "The highest power factor is sought among the dopings of 10¹⁷ to 10²¹ per cm³ that give the coefficient the carriers' own sign, and leave the Fermi level within 0.5 eV of the overlap. At 600 and 900 K it is still rising at one of those limits. At 300, 600 and 900 K its coefficient is under 100 μV/K in size, so the carriers' own conduction of heat would leave a poor thermoelectric."]}, "run_times": {"this_property": ["r²SCAN+SOC single point with band energies, 8 runs (12 atoms, 507 k-points): from 61 s (bands at 38 k-points) to 4.0 min (bands at 196 k-points) on 16 vCPUs, summing to 16 min.", "BoltzTraP2, band interpolation and Boltzmann transport, 4 runs (12 atoms, 12 bands): from 53 s (1,085 irreducible k-points) to 1.9 min (1,397 irreducible k-points) on 4 vCPUs (AMD EPYC), summing to 5.2 min.", "Together these used 4.5 vCPU-hours."]}}